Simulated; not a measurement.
{"formula": "RbDyZnTe3", "space_group": "Cmcm", "property": "band gap under pressure", "method": {"name": "r²SCAN+rVV10, from cells of slightly less and more volume with the shape and atoms relaxed, at 0 K", "program": "our DFT code", "known_error": "In our tests of r²SCAN on nine mostly stiff crystals without moments, the gap's dE/d ln V was on average 1.0 eV from the measured one and its dE/dP 7 meV per GPa, though a soft crystal's error per GPa can be many times that; none of those tests used our PAW files with 4f in the core."}, "notes": ["With 4f held in the core, the band edges are those of the other electrons, and the real crystal may have a 4f level between them.", "The slopes leave out spin–orbit coupling, which can change them.", "The remaining notes are on the crystal's structure and ground state.", "Dy is calculated as trivalent, with its 4f electrons held in the core, so their moment and levels are left out. Its PAW file is pslibrary's, regenerated with an added f projector that was set by agreement with VASP.", "The gap in r²SCAN+rVV10 is typically 20 to 30% too narrow, by our tests.", "With spin–orbit coupling a gap in r²SCAN+rVV10 is usually too narrow, so it needn't be nearer the real one than the gap without.", "The ground state's values with spin–orbit coupling are our DFT code's without it, plus the changes that VASP finds in r²SCAN, since our DFT code can't add it with our PAW files that hold 4f electrons in the core."], "caution": "Some of these results are doubtful; see the notes after them.", "structure": {"cell": {"a": 4.369, "b": 15.958, "c": 11.58}, "sites": [["Rb", "4c", 0, 0.2525, 0.25], ["Dy", "4a", 0, 0, 0], ["Zn", "4c", 0, 0.5389, 0.25], ["Te", "4c", 0, 0.9357, 0.25], ["Te", "8f", 0, 0.3716, 0.5591]], "relaxed_in": "r²SCAN+rVV10", "starting_structure": "a calculated one from the Open Quantum Materials Database"}, "values": {"gap_slope_with_pressure_meV_per_GPa": null, "gap_slope_with_log_volume_eV": null, "least_direct_gap_slope_with_log_volume_eV": 0.95, "hydrostatic_bulk_modulus_GPa": 22.0}, "ground_state": {"method": "r²SCAN+rVV10", "program": "our DFT code", "energy_above_hull_meV_per_atom": 0, "band_gap_eV": 1.69, "band_gap_with_spin_orbit_eV": 1.46, "magnetic_order_without_4f_moments": "none"}, "notes_on_the_results": {"notes": ["With 2% less and more volume (steps of 0.02 in ln V), and the shape and atoms relaxed, the pressure changes by +0.47 and −0.42 GPa, which is a bulk modulus of 22.0 GPa. Each 1% of volume changes a by 0.19%, b by 0.61% and c by 0.20%.", "The r²SCAN+rVV10 gap changes by −46 meV when squeezed and by +18 meV when stretched. Those make no single slope, as the bottom of the conduction bands moves to another k-point when squeezed. The squeezed side alone gives a dE/d ln V of 2.29 eV and the stretched side 0.91, and neither counts as a result.", "The least direct gap changes by −20 meV when squeezed and by +18 meV when stretched, so its dE/d ln V is 0.95 eV and its dE/dP is −43.2 meV per GPa.", "A slope of under 1 eV in the volume is within the method's error, so even its sign is unsure.", "The remaining notes are on the crystal's structure and ground state.", "The ground state's band edges weren't searched for again with spin–orbit coupling, so its gap with that may be too wide."]}, "run_times": {"this_property": ["Our DFT code, r²SCAN+rVV10 relaxation in a fixed cell, 6 runs (12 atoms, 120 k-points): from 14 s (3 steps) to 30 s (4 steps) on 16 vCPUs (AMD EPYC), summing to 2.3 min.", "Our DFT code, r²SCAN+rVV10 single point with band energies, 3 runs (12 atoms, 24 k-points, bands at 54 k-points): 9 to 10 s each on 16 vCPUs (AMD EPYC), summing to 29 s.", "Together these used 44 vCPU-minutes."]}}